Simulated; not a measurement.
{"formula": "Eu3Cu2Zn2P4", "space_group": "P-3m1", "property": "relaxed structure and formation energy", "method": {"name": "r²SCAN", "program": "our DFT code", "known_error": "On compounds other than oxides and halides in our tests, it missed measured formation enthalpies by 0.06 eV per atom and volumes by 1.6% on average. Its competing phases and elements may have used one too. Put on one zero, their energies agreed within 0.13 meV per atom in nine of ten, but about one magnetic run in fifty ended in another state."}, "notes": ["A learned potential took the relaxation's first steps, and DFT finished it. No distortion of lower symmetry was looked for, except any that an order of spins or orbitals brings, so the crystal may be unstable against one.", "The hull is built from a list of measured and predicted phases of these elements, in the same method. Most of those were relaxed by a learned potential and then loosely by DFT, which in a few left the potential's cell as it was.", "In our tests the cohesive energies of 22 transition metals missed by 0.4 eV per atom on average, and a compound carries its elements' errors in proportion.", "The states at the Fermi level are averaged over about 0.1 eV.", "A label such as Eu1 counts that element's sites, in the structure's order.", "Our list of phases has no other structure of this formula, so none was compared.", "r²SCAN puts Eu's filled 4f levels too high, which narrows the gap of a compound of divalent Eu or closes it, and its volume can be 5% too small.", "r²SCAN can choose the wrong magnetic order in a metal."], "caution": "Some of these results are doubtful; see the notes after them.", "values": {"formation_energy_eV_per_atom": -0.953, "energy_above_hull_meV_per_atom": 0, "cohesive_energy_eV_per_atom": 3.76, "band_gap_eV": 0.0, "states_at_fermi_level_per_eV_per_atom": 0.26, "unenhanced_sommerfeld_coefficient_mJ_per_K2_per_mol_of_atoms": 0.62, "density_g_per_cm3": 6.48, "volume_Å3_per_atom": 19.5, "magnetic_order": "ferromagnetic", "kind_of_order_is_decided_in_this_method": false, "net_moment_μB_per_formula_unit": 21.0, "dimensions_of_bonding": 3, "is_polar": false, "nearest_neighbours_Å": {"Cu–P": 2.34, "Zn–P": 2.43, "Eu–P": 2.99, "Eu–Cu": 3.11}, "neighbours": {"Eu1": "6 Cu at 3.11 Å and 6 P at 3.12 Å [EuP₆ octahedron, angles 81 to 99°]", "Eu2": "6 P (3 at 2.99 and 3 at 3.11 Å), 3 Cu at 3.11 Å and 3 Zn at 3.45 Å [EuP₆ octahedron, angles 81 to 97°]", "Cu": "3 P at 2.34 Å and 6 Eu at 3.11 Å [CuP₃ trigonal plane]", "Zn": "4 P (3 at 2.43 and 1 at 2.51 Å), 3 Zn at 2.97 Å and 3 Eu at 3.45 Å [ZnP₄ tetrahedron, angles 106 to 113°]", "P1": "4 Zn (3 at 2.43 and 1 at 2.51 Å) and 3 Eu at 2.99 Å", "P2": "3 Cu at 2.34 Å and 6 Eu (3 at 3.11 and 3 at 3.12 Å)"}, "lowest_mixture_of_other_formulas": [{"formula": "Eu2CuZn2P3", "space_group": "P6_3/mmc", "share_of_atoms": 0.727, "formation_energy_eV_per_atom": -0.926, "structure_is_by_analogy": true}, {"formula": "EuCuP", "space_group": "P6_3/mmc", "share_of_atoms": 0.273, "formation_energy_eV_per_atom": -1.027, "structure_is_from": "the Materials Project"}], "energy_above_that_mixture_meV_per_atom": 0}, "measured": ["Measured at an unlisted temperature: a = 4.150 Å and c = 15.210 Å (Frik and Mewis, Zeitschrift für anorganische und allgemeine Chemie 625, 126, 1999; COD 1521053). The relaxed volume is 5.4% smaller. In the measured cell, the relaxed fractional coordinates put every atom within 0.03 Å of its measured place.", "Measured: volume 20.62 Å³/atom (diffraction)."], "structure": {"cell": {"a": 4.045, "c": 15.14}, "sites": [["Eu", "1a", 0, 0, 0], ["Eu", "2c", 0, 0, 0.2715], ["Cu", "2d", "1/3", "2/3", 0.1361], ["Zn", "2d", "1/3", "2/3", 0.5608], ["P", "2d", "1/3", "2/3", 0.3947], ["P", "2d", "1/3", "2/3", 0.8637]], "relaxed_in": "r²SCAN", "before_relaxation": {"source": "a measured one from the Crystallography Open Database", "space_group": "P-3m1", "cell": {"a": 4.15, "c": 15.21}, "sites": [["Eu", "1a", 0, 0, 0], ["Eu", "2c", 0, 0, 0.2729], ["Cu", "2d", "1/3", "2/3", 0.1364], ["Zn", "2d", "1/3", "2/3", 0.5596], ["P", "2d", "1/3", "2/3", 0.394], ["P", "2d", "1/3", "2/3", 0.8641]]}}, "repeats": [{"of": "relaxation and ground state", "report": ["VASP relaxed Eu₃Cu₂Zn₂P₄ again in r²SCAN, from our DFT code's structure but with its own starting spins, with VASP's own PAW files and energies of the elements. Our DFT code's values are in brackets.", "It has space group P-3m1, with a = 4.041 Å (4.045 Å), c = 15.109 Å (15.140 Å), and no atom shifted by more than 0.004 Å within the cell.", "Formation energy: −0.957 eV per atom (−0.953).", "Volume: 19.42 Å³ per atom (19.50).", "Gap: 0.00 eV (0.00).", "Net moment: 21.00 μB per formula unit (21.00).", "Largest site moment: 6.78 μB (6.80).", "Magnetism: undecided, since the lowest states are too close to rank with confidence. One has opposed spins and no net moment, and the results here are for another, which is ferromagnetic, with a net moment of 21.00 μB per formula unit (μ₀M = 1.146 T). The moments within atomic spheres, whose radii are about 0.4 of each atom's shortest bond and so grow with it, are Eu1 6.78, Eu2 6.75, P2 −0.06 μB.", "This is the lowest state found from 11 collinear starts. On the structure relaxed from parallel spins, rougher runs with fewer k-points give the states these energies in meV per Eu, by the share of pairs that are opposed: parallel, 0; none of Eu1–Eu1 at 4.04 Å, none of Eu1–Eu2 at 4.10 Å and all of Eu2–Eu2 at 6.91 Å, +2.8; none of Eu1–Eu1 at 4.04 Å, half of Eu1–Eu2 at 4.10 Å and all of Eu2–Eu2 at 6.91 Å, +16.1. With the full k-points, and relaxed only where that promised a gain, the best other state lies 2.8 meV per Eu higher. The list leaves out further states, from +27 up."], "run_times": {"this_calculation": ["The learned potential PET-OMat, finite-difference Hessian to precondition DFT's relaxation (11 atoms): 10 s on 4 vCPUs (AMD EPYC)."]}}], "notes_on_the_results": {"notes": ["Its volume ends 5% smaller than in the measured structure from which it began, which is beyond the usual error.", "The formation energy is relative to distorted bcc Eu (antiferromagnetic in r²SCAN), fcc Cu, hcp Zn and black P (measured enthalpies start from red P or else from white P, which lies higher).", "The relaxed crystal is itself among the listed phases, one from the Materials Project, and the Materials Project or the COD lists a sample in its space group.", "The magnetic order is undecided, since the lowest states are too close to rank with confidence.", "Its electrons could fill whole bands, but these overlap the next by at least 0.71 eV."]}, "run_times": {"relaxation_and_ground_state": ["Our DFT code, r²SCAN single point, 5 runs (11 atoms, spin-polarised): from 17 s (225 k-points, light settings) to 25 s (288 k-points, light settings) on 4 vCPUs (AMD EPYC), summing to 1.7 min.", "Our DFT code, r²SCAN single point, 11 runs (spin-polarised): from 8 s (11 atoms, 300 k-points, light settings) to 78 s (44 atoms, 72 k-points, light settings) on 16 vCPUs (AMD EPYC), summing to 5.3 min.", "Our DFT code, r²SCAN relaxation (11 atoms, 225 k-points, spin-polarised, 5 steps): 12 s on 16 vCPUs (AMD EPYC).", "Our DFT code, r²SCAN single point with band energies, 6 runs (11 atoms, 576 k-points, spin-polarised): from 16 s (bands at 21 k-points) to 50 s (bands at 448 k-points) on 16 vCPUs (AMD EPYC), summing to 2.4 min.", "Together these used 2.2 vCPU-hours."]}}